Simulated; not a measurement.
{"formula": "Na4U3S8", "space_group": "R-3m", "property": "effective masses", "method": {"name": "r²SCAN+rVV10 without spin–orbit coupling or phonons, as the bare bands' conductivity masses, averaged over each edge's carriers at 300 K", "program": "The DFT code and BoltzTraP2 26.3.1", "known_error": "We have no test on magnets or on bands as narrow as its holes', whose masses depend strongly on the functional, and whose real carriers often hop as small polarons."}, "notes": ["A carrier's mass is the harmonic mean over directions.", "The distance to the next band is the least at one k-point, among the states within 0.1 eV of the edge.", "A density-of-states mass is that of one band with both spins which would hold as many carriers.", "The moments are held in their order, which a real crystal may have lost at 300 K. Another order, even of nearly the same energy, can halve or double a heavy mass.", "Values are capped at 50 mₑ. A heavier mass is only rough, and the interpolation's noise can make it far too light.", "In reality an actinide's 5f bands are much changed by spin–orbit coupling and by correlation, which are left out, so the figures for any edge that is made of them are only a rough guide.", "Coordinates of k are in the reciprocal axes of the conventional cell.", "The remaining notes are on the crystal's structure and ground state.", "A partly filled 5f shell has several states in r²SCAN, and a calculation can end in one that is up to 0.1 eV per atom above the lowest, with another gap and another ranking of the magnetic orders.", "The ground state's moments on uranium are the spins alone, without the orbital moments that spin–orbit coupling brings. The real moments on uranium, and their order, may be quite different, or they may vanish.", "r²SCAN puts the filled 5f levels of uranium too high and the empty ones too low, so the real gap may be much wider than r²SCAN's.", "r²SCAN+rVV10 can choose the wrong magnetic order, or give one to a crystal that really has none."], "caution": "Some of these results are doubtful; see the notes after them.", "values": {"electron_mass_mₑ": 3.0, "electron_masses_by_direction_mₑ": {"in the ab plane": 2.0, "along c": "over 50"}, "electron_density_of_states_mass_mₑ": 5.4, "effective_density_of_conduction_states_at_300_K_per_cm3": 3.2e+20, "conduction_bottom_at": "near k = (0.33, 0.33, 0)", "distance_to_the_next_conduction_band_of_its_spin_eV": 0.02, "distance_to_the_conduction_bottom_of_the_other_spin_eV": 1.04, "hole_mass_mₑ": 20, "hole_masses_by_direction_mₑ": {"in the ab plane": 14, "along c": "over 50"}, "hole_density_of_states_mass_mₑ": 12, "effective_density_of_valence_states_at_300_K_per_cm3": 1.1e+21, "valence_top_at": "near k = (0.33, 0.33, 0)", "distance_to_the_next_valence_band_of_its_spin_eV": 0.0, "distance_to_the_valence_top_of_the_other_spin_eV": 1.72}, "structure": {"cell": {"a": 8.045, "c": 21.006}, "sites": [["Na", "3a", 0, 0, 0], ["Na", "3b", 0, 0, 0.5], ["Na", "6c", 0, 0, 0.3602], ["U", "9d", 0.5, 0, 0.5], ["S", "6c", 0, 0, 0.2339], ["S", "18h", 0.1572, 0.8428, 0.096]], "relaxed_in": "r²SCAN+rVV10", "starting_structure": "a calculated one from the Alexandria database"}, "ground_state": {"method": "r²SCAN+rVV10", "program": "dft", "energy_above_hull_meV_per_atom": 75, "magnetic_order": "ferromagnetic", "kind_of_order_is_decided_in_this_method": false}, "notes_on_the_results": {"notes": ["Electrons, whose edge lies at a point near k = (0.33, 0.33, 0): 2.00 mₑ in the ab plane and 500 along c, with a harmonic mean of 3.00. Their density-of-states mass, that of one band with both spins which would hold as many carriers as all their valleys do, is 5.42 mₑ. At the edge's own wavevector, the next band of its spin lies 0.24 eV higher. Among the states within 0.1 eV of the edge, that vertical distance falls to about 0.02 eV. The other spin's edge lies about 1.04 eV higher.", "Holes, whose edge lies at a point near k = (0.33, 0.33, 0): 13.5 mₑ in the ab plane and 290 along c, with a harmonic mean of 19.8. Their density-of-states mass, that of one band with both spins which would hold as many carriers as all their valleys do, is 12.4 mₑ. At the edge's own wavevector, the next band of its spin lies 0.24 eV lower. Among the states within 0.1 eV of the edge, that vertical distance falls to zero. The other spin's edge lies about 1.72 eV lower.", "HSE06 puts the conduction bottom near k = (0.2, 0.2, 0), so the electrons' masses may differ from these.", "HSE06 puts the valence top at zone-boundary point k = (0, 0, 1.5), so the holes' masses may differ from these.", "The gap of these bands, 0.43 eV, is well under HSE06's, 2.31, so their edges may be other states than the real ones, or have other shapes.", "The remaining notes are on the crystal's structure and ground state.", "The magnetic order is undecided, since the lowest states are too close to rank with confidence."]}, "run_times": {"this_property": ["r²SCAN+rVV10 single point with band energies, 6 runs (15 atoms, 100 k-points, spin-polarised): from 9 s (bands at 2 k-points) to 86 s (bands at 320 k-points) on 16 vCPUs (Intel Xeon), summing to 5.1 min.", "BoltzTraP2, band interpolation and Boltzmann transport (15 atoms, 9 bands, 376 irreducible k-points): 5 s on 4 vCPUs (Intel Xeon).", "Together these used 81 vCPU-minutes."]}}